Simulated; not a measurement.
{"formula": "In2RuI8", "space_group": "C2/m", "property": "effective masses", "method": {"name": "r²SCAN+rVV10 without spin–orbit coupling or phonons, as the bare bands' conductivity masses, averaged over each edge's carriers at 300 K", "program": "The DFT code and BoltzTraP2 26.3.1"}, "notes": ["A carrier's mass is the harmonic mean over directions.", "The distance to the next band is the least at one k-point, among the states within 0.1 eV of the edge.", "Spin–orbit coupling on its heavy atoms can change the masses markedly.", "Coordinates of k are in the reciprocal axes of the conventional cell.", "The remaining notes are on the crystal's structure and ground state.", "The gap of a halide in r²SCAN+rVV10 is typically 25 to 35% too narrow, by our tests."], "caution": "Some of these results are doubtful; see the notes after them.", "structure": {"cell": {"a": 14.9, "b": 8.087, "c": 7.114, "beta": 90.18}, "sites": [["In", "4i", 0.1561, 0, 0.5561], ["Ru", "2a", 0, 0, 0], ["I", "4i", 0.1631, 0, 0.1681], ["I", "4i", 0.3311, 0, 0.6616], ["I", "8j", 0.0616, 0.2367, 0.7652]], "relaxed_in": "r²SCAN+rVV10", "starting_structure": "a calculated one from the Alexandria database"}, "values": {"electron_mass_mₑ": 0.79, "electron_masses_by_direction_mₑ": {"along b": 0.54, "at 3° from a": 0.66, "at 3° from the normal to the ab plane": 2.2}, "electron_density_of_states_mass_mₑ": 1.3, "effective_density_of_conduction_states_at_300_K_per_cm3": 3.6e+19, "conduction_bottom_at": "near k = (0.11, 0, −0.29)", "distance_to_the_next_conduction_band_eV": 0.31, "hole_mass_mₑ": 5.1, "hole_masses_by_direction_mₑ": {"along b": 3.0, "at 4° from c": 5.1, "at 4° from the normal to the bc plane": 14}, "hole_density_of_states_mass_mₑ": 4.9, "effective_density_of_valence_states_at_300_K_per_cm3": 2.7e+20, "valence_top_at": "zone-boundary point k = (1, 0, 0)", "distance_to_the_next_valence_band_eV": 0.04}, "ground_state": {"method": "r²SCAN+rVV10", "program": "dft", "energy_above_hull_meV_per_atom": 48, "magnetic_order": "none"}, "notes_on_the_results": {"notes": ["The gap of these bands, 1.14 eV, is well under HSE06's with spin–orbit coupling, 1.96, but HSE06 can overstate the gaps of such compounds, so either may be the nearer.", "The remaining notes are on the crystal's structure and ground state.", "The crystal's relaxation moved far from the starting structure."], "on_the_method": {"known_error": "We have no test on bands as narrow as its holes', whose masses depend strongly on the functional, and whose real carriers often hop as small polarons."}}, "run_times": {"this_property": ["r²SCAN+rVV10 single point with band energies, 5 runs (11 atoms, 30 k-points): from 11 s (bands at 39 k-points) to 74 s (bands at 320 k-points) on 16 vCPUs (Intel Xeon), summing to 3.1 min.", "r²SCAN+rVV10 single point with band energies (11 atoms, 30 k-points, bands at 1 k-point): 15 s on 4 vCPUs (Intel Xeon).", "BoltzTraP2, band interpolation and Boltzmann transport (11 atoms, 4 bands, 516 irreducible k-points): 4 s on 4 vCPUs (AMD EPYC).", "Together these used 51 vCPU-minutes."]}}